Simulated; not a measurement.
{"formula": "KNpCl6", "space_group": "R-3", "property": "relaxed structure and formation energy", "method": {"name": "r²SCAN+rVV10", "program": "dft", "known_error": "On compounds of Pa to Cm in our tests, with or without rVV10, it missed over 50 measured formation enthalpies by 0.07 to 0.08 eV per atom and 147 volumes by 2.2% on average."}, "notes": ["A learned potential took the relaxation's first steps, and DFT finished it. No distortion of lower symmetry was looked for, except any that an order of spins or orbitals brings, so the crystal may be unstable against one.", "The values with spin–orbit coupling rest on a further run, with no atom moved and the spins started along c. All the others leave it out. With Pa to Cm we haven't tested the coupling's effect on the formation energy against measurement, and it can differ much between functionals and between programs.", "The hull is built from a list of measured and predicted phases of these elements, in the same method. Most of those were relaxed by a learned potential and then loosely by DFT, which in a few left the potential's cell as it was.", "In our tests the cohesive energies of Th to Cm missed by up to 1 eV per atom.", "The formation energy is relative to bcc K, α-Np and Cl₂ molecules.", "A partly filled 5f shell has several states in r²SCAN, and a calculation can end in one that is up to 0.1 eV per atom above the lowest, with another gap and another ranking of the magnetic orders.", "The moments on neptunium are the spins alone, without the orbital moment, which opposes the spin and is usually as large or larger. The real moments on neptunium, and their order, may be quite different, or they may vanish.", "Neptunium has no stable isotope, so this crystal is radioactive.", "Its gap is called direct or indirect in the zone of the magnetic cell, which is twice as large as the crystal's primitive cell and folds its bands. r²SCAN puts the filled 5f levels of neptunium too high and the empty ones too low, so the real gap may be much wider than r²SCAN's, as it was by 1.5 to 2 eV in our tests of three dioxides.", "With spin–orbit coupling a gap in r²SCAN+rVV10 is usually too narrow, so it needn't be nearer the real one than the gap without.", "r²SCAN+rVV10 can choose the wrong magnetic order, or give one to a crystal that really has none."], "caution": "Some of these results are doubtful; see the notes after them.", "structure": {"cell": {"a": 9.496, "c": 8.677}, "sites": [["K", "3a", 0, 0, 0], ["Np", "3b", 0, 0, 0.5], ["Cl", "18f", 0.0586, 0.2366, 0.6719]], "relaxed_in": "r²SCAN+rVV10", "before_relaxation": {"source": "a calculated one, made by putting other elements into a structure from the Materials Project or the Crystallography Open Database and relaxing it with the learned potential PET-OMat", "space_group": "R-3", "cell": {"a": 10.905, "c": 8.372}, "sites": [["K", "3a", 0, 0, 0], ["Np", "3b", 0, 0, 0.5], ["Cl", "18f", 0.0419, 0.2032, 0.6799]]}}, "values": {"formation_energy_eV_per_atom": -2.005, "energy_above_hull_meV_per_atom": 9, "cohesive_energy_eV_per_atom": 3.72, "band_gap_eV": 1.07, "gap_is_direct": true, "least_direct_gap_eV": 1.07, "density_g_per_cm3": 3.59, "volume_Å3_per_atom": 28.24, "magnetic_order": "antiferromagnetic", "kind_of_order_is_decided_in_this_method": false, "net_moment_μB_per_formula_unit": 0.0, "formation_energy_with_spin_orbit_eV_per_atom": -2.019, "band_gap_with_spin_orbit_eV": 0.93, "dimensions_of_bonding": 3, "is_polar": false, "nearest_neighbours_Å": {"Np–Cl": 2.52, "K–Cl": 3.49}, "neighbours": {"K": "12 Cl (6 at 3.49 and 6 at 3.58 Å) [KCl₁₂ cuboctahedron]", "Np": "6 Cl at 2.52 Å [NpCl₆ octahedron]", "Cl": "1 Np at 2.52 Å and 2 K at 3.49 and 3.58 Å"}, "lowest_mixture_of_other_formulas": [{"formula": "K2NpCl6", "space_group": "P2_1/c", "share_of_atoms": 0.562, "formation_energy_eV_per_atom": -2.307, "structure_is_from": "Alexandria"}, {"formula": "NpCl6", "space_group": "P-3m1", "share_of_atoms": 0.438, "formation_energy_eV_per_atom": -1.637, "structure_is_by_analogy": true}], "energy_above_that_mixture_meV_per_atom": 9}, "notes_on_the_results": {"notes": ["The crystal's strongest bonds, judged by their lengths, formed chains before its relaxation, and now form a three-dimensional network. A bond that joins them, K–Cl, has shortened from 4.43 to 3.58 Å.", "Another structure of this formula, one from Alexandria in space group P-31c, lies 12 meV per atom above the crystal.", "The magnetic order is undecided, since the lowest states are too close to rank with confidence.", "The gap depends on the order: in r²SCAN+rVV10 and on the same k-points, another state, with a net moment of 2.0 μB per formula unit, has a gap that is 0.16 eV narrower.", "In its magnetic order, a distortion strains the crystal by up to 1.0% and shifts atoms by up to 0.04 Å, which is averaged out in the structure that is given."]}, "run_times": {"relaxation_and_ground_state": ["r²SCAN+rVV10 single point, 5 runs (8 atoms): from 21 s (144 k-points, light settings) to 2.6 min (100 k-points, spin-polarised, light settings) on 4 vCPUs (AMD EPYC), summing to 6.7 min.", "r²SCAN+rVV10 single point, 10 runs (spin-polarised): from 17 s (8 atoms, 100 k-points, light settings) to 57 s (16 atoms, 50 k-points, light settings) on 16 vCPUs (AMD EPYC), summing to 6.5 min.", "r²SCAN+rVV10 relaxation, 8 runs (spin-polarised): from 46 s (8 atoms, 160 k-points, 2 steps) to 10 min (16 atoms, 108 k-points, 10 steps) on 16 vCPUs (AMD EPYC), summing to 28 min.", "r²SCAN+rVV10 single point with band energies, 3 runs (16 atoms, spin-polarised): from 34 s (18 k-points, bands at 12 k-points) to 3.7 min (108 k-points, bands at 46 k-points) on 16 vCPUs (AMD EPYC), summing to 7.5 min.", "r²SCAN+rVV10+SOC single point with band energies, 2 runs (16 atoms, 18 k-points): 3.3 min (bands at 12 k-points) and 16 min (with a search for the band edges over many further k-points) on 16 vCPUs (AMD EPYC).", "Together these used 17 vCPU-hours."]}}